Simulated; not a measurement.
{"formula": "Sr2SnSb2", "space_group": "P4/mbm", "property": "relaxed structure and formation energy", "method": {"name": "r²SCAN+rVV10", "program": "dft"}, "notes": ["A learned potential took the relaxation's first steps, and DFT finished it. No distortion of lower symmetry was looked for, except any that an order of spins or orbitals brings, so the crystal may be unstable against one.", "The values with spin–orbit coupling rest on a further run, with no atom moved. All the others leave it out.", "The hull is built from a list of measured and predicted phases of these elements, in the same method. Most of those were relaxed by a learned potential and then loosely by DFT, which in a few left the potential's cell as it was.", "The states at the Fermi level are averaged over about 0.1 eV.", "The formation energy is relative to fcc Sr (ferromagnetic in r²SCAN+rVV10, unlike the real metal; the moments lower that metal by about 8 meV per Sr atom), grey Sn and rhombohedral Sb.", "Our list of phases has no other structure of this formula, so none was compared."], "values": {"formation_energy_eV_per_atom": -0.832, "energy_above_hull_meV_per_atom": 110, "cohesive_energy_eV_per_atom": 3.42, "band_gap_eV": 0.0, "states_at_fermi_level_per_eV_per_atom": 0.51, "unenhanced_sommerfeld_coefficient_mJ_per_K2_per_mol_of_atoms": 1.2, "density_g_per_cm3": 5.53, "volume_Å3_per_atom": 32.29, "magnetic_order": "none", "formation_energy_with_spin_orbit_eV_per_atom": -0.836, "band_gap_with_spin_orbit_eV": 0.0, "states_at_fermi_level_with_spin_orbit_per_eV_per_atom": 0.49, "dimensions_of_bonding": 3, "is_polar": false, "nearest_neighbours_Å": {"Sb–Sb": 2.99, "Sn–Sb": 3.26, "Sr–Sb": 3.3}, "neighbours": {"Sr": "6 Sb (2 at 3.30 and 4 at 3.46 Å) and 4 Sn at 3.86 Å", "Sn": "4 Sb at 3.26 Å and 8 Sr at 3.86 Å", "Sb": "1 Sb at 2.99 Å, 2 Sn at 3.26 Å and 6 Sr (2 at 3.30 and 4 at 3.46 Å)"}, "lowest_mixture_of_other_formulas": [{"formula": "Sr14Sn3Sb12", "space_group": "R3", "share_of_atoms": 0.483, "formation_energy_eV_per_atom": -1.116, "structure_is_by_analogy": true}, {"formula": "Sr5Sn2Sb6", "space_group": "Pbam", "share_of_atoms": 0.433, "formation_energy_eV_per_atom": -0.931, "structure_is_by_analogy": true}, {"formula": "Sn", "share_of_atoms": 0.083}], "energy_above_that_mixture_meV_per_atom": 110}, "structure": {"cell": {"a": 8.274, "c": 4.717}, "sites": [["Sr", "4g", 0.1753, 0.6753, 0], ["Sn", "2b", 0, 0, 0.5], ["Sb", "4h", 0.3724, 0.8724, 0.5]], "relaxed_in": "r²SCAN+rVV10", "before_relaxation": {"source": "a calculated one from the Alexandria database", "space_group": "P4/mbm", "cell": {"a": 8.343, "c": 4.765}, "sites": [["Sr", "4g", 0.1754, 0.6754, 0], ["Sn", "2b", 0, 0, 0.5], ["Sb", "4h", 0.3727, 0.8727, 0.5]]}}, "notes_on_the_results": {"notes": ["No moments survive from a start with parallel spins."], "on_the_method": {"known_error": "On compounds with a large volume per atom in our tests, it missed measured formation enthalpies by 0.06 eV per atom and volumes by 1.7% on average. Its competing phases and elements may have used any of our builds. Put on one zero, their energies agreed within 0.13 meV per atom in nine of ten, but about one magnetic run in fifty ended in another state."}}, "run_times": {"relaxation_and_ground_state": ["The learned potential PET-MAD, first guess at the structure, which DFT may not use (10 atoms): 11 s on 4 vCPUs (Intel Xeon).", "r²SCAN+rVV10 single point, 3 runs (10 atoms): from 7 s (45 k-points, spin-polarised) to 15 s (90 k-points, spin-polarised, light settings) on 4 vCPUs (AMD EPYC), summing to 32 s.", "r²SCAN+rVV10 relaxation, 2 runs (10 atoms): 12 s (252 k-points, 4 steps) and 15 s (128 k-points, 6 steps) on 16 vCPUs (AMD EPYC).", "r²SCAN+rVV10 single point with band energies (10 atoms, 160 k-points, bands at 98 k-points): 12 s on 16 vCPUs (AMD EPYC).", "r²SCAN+rVV10 single point with density of states (10 atoms, 54 k-points, 432-point k-mesh for the density of states): 12 s on 16 vCPUs (AMD EPYC).", "r²SCAN+rVV10+SOC single point with density of states (10 atoms, 54 k-points, 432-point k-mesh for the density of states): 24 s on 16 vCPUs (AMD EPYC).", "Together these used 23 vCPU-minutes."]}}